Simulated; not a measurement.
{"formula": "Ba2Si3O8", "space_group": "P2_1", "property": "point defect", "of": {"defect": "P on Si's site", "site": ["Si", "2a", 0.1498, 0.0221, 0.3886]}, "method": {"name": "HSE06 supercell at one k-point, with the atoms relaxed from where r²SCAN left them after a search in PBEsol, and corrected for its size, with r²SCAN's changes of energy in a larger supercell of 208 atoms", "program": "VASP 6.6.1, with our DFT code for the band gap and the permittivities, and pydefect 0.10.1 for the correction", "known_error": "Twenty donors' levels were 0.13 eV from measured ones on average, but the eight deeper than 0.1 eV were 0.3 off and the worst 1.2; those tests had no larger supercell and no relaxation in the hybrid."}, "notes": ["Only the nearest neighbours are listed, so longer bonds may be left out. An element's sites are numbered in the order in which the structure lists them.", "The remaining notes are on the crystal's structure and ground state.", "The gap in r²SCAN is typically 20 to 30% too narrow, by our tests."], "caution": "Some of these results are doubtful; see the notes after them.", "values": {"host_band_gap_eV": 6.28, "stable_charges": null, "transition_levels": [{"charges": "+1/-1", "above_valence_band_eV": null, "below_conduction_band_eV": null}]}, "structure": {"cell": {"a": 12.47, "b": 4.693, "c": 13.992, "beta": 93.49}, "sites": [["Ba", "2a", 0.0819, 0, 0.1107], ["Ba", "2a", 0.083, 0.9547, 0.6112], ["Ba", "2a", 0.356, 0.4678, 0.5308], ["Ba", "2a", 0.3568, 0.4554, 0.0329], ["Si", "2a", 0.1498, 0.0221, 0.3886], ["Si", "2a", 0.1506, 0.9311, 0.8884], ["Si", "2a", 0.2236, 0.4323, 0.7752], ["Si", "2a", 0.224, 0.5289, 0.2758], ["Si", "2a", 0.4715, 0.5256, 0.812], ["Si", "2a", 0.475, 0.5268, 0.3123], ["O", "2a", 0.0293, 0.9531, 0.4153], ["O", "2a", 0.0309, 0.0097, 0.9152], ["O", "2a", 0.1409, 0.6031, 0.8424], ["O", "2a", 0.1469, 0.356, 0.3475], ["O", "2a", 0.184, 0.8576, 0.2898], ["O", "2a", 0.1898, 0.1003, 0.7923], ["O", "2a", 0.213, 0.4494, 0.1659], ["O", "2a", 0.2135, 0.499, 0.6644], ["O", "2a", 0.2352, 0.9539, 0.9787], ["O", "2a", 0.2347, 0.9815, 0.4778], ["O", "2a", 0.3428, 0.49, 0.8272], ["O", "2a", 0.3457, 0.4971, 0.3253], ["O", "2a", 0.4649, 0.9468, 0.5886], ["O", "2a", 0.4657, 0.9443, 0.0901], ["O", "2a", 0.4962, 0.8587, 0.7855], ["O", "2a", 0.4986, 0.3592, 0.7136]], "relaxed_in": "r²SCAN", "starting_structure": "a calculated one from the Materials Project"}, "ground_state": {"method": "r²SCAN", "program": "our DFT code", "energy_above_hull_meV_per_atom": 0, "magnetic_order": "none"}, "notes_on_the_results": {"notes": ["Charges from +1 to −1 were calculated, in a supercell of 104 atoms whose images lie 9.4 Å apart. There, at one mean-value k-point, away from Γ, VASP relaxed 43 defect structures with PBEsol, and then, with r²SCAN, the best at each charge that the defect held. A relaxation stops, often at its first step in the second functional, once it is predicted to gain under 4 meV more in the first or 8 meV in the second, and that gain is counted. One that runs out of steps may have up to 50 meV left. The size correction (after Kumagai and Oba) uses a static permittivity of 6.8 to 10.0 by axis. Each of three sites of Si had its own search through the charges. The numbers here are for the site Si1, on which the defect costs least in r²SCAN, to within 0.05 eV, at a charge of −1. Of the six sites that Si has, only three were calculated.", "VASP then relaxed the perfect cell and four of the defect's structures in HSE06, on the same lattice. The perfect cell's atoms moved by up to 0.02 Å, which gained 0.03 eV, and the defect's structures were given the same moves beforehand. The valence-band top is the perfect cell's highest level, moved by r²SCAN's step from its k-point to the true top, and the gap of 6.3 eV is HSE06's by our DFT code.", "With r²SCAN, VASP also relaxed the states that are stable or nearly so in a larger supercell, of 208 atoms whose images lie 15.6 Å apart, and corrected them likewise. That changed their energies by −0.01 eV at +1, +0.02 eV at 0 and +0.37 eV at −1. HSE06 wasn't run in that cell, and its energies at those charges are given the same changes.", "As the Fermi level rises through the gap, the defect's charge seems to go from +1 to −1. (+1/−1) isn't settled: at a charge of 0, the study in r²SCAN, with self-interaction taken out, traps its electron, and the hybrid binds it less than that study does, and by under 0.6 eV if at all, starting from a structure from that study. Whatever that state's energy, the charges +1 and −1 cross 5.15 eV above the valence-band top and 1.13 eV below the conduction-band bottom, so the donor level is at least that deep. The charge of −1 may not be stable at all, since the state at a charge of 0 may lie lower.", "Counting from the valence-band top, the study from r²SCAN's energies, in the same gap, has (+1/0) at 4.90 eV; (0/−1) unsettled at 5.21 eV. That study's energy at a charge of 0 isn't plain r²SCAN's, whose self-interaction tends to spread a carrier. The trapped electron's energy is taken from its orbital, as calculated in the same structure without that carrier. Not all of that study's levels are settled.", "At a charge of +1, it has 4 O at 1.50 to 1.57 Å, where Si had 4 O at 1.60 to 1.66 Å. At a charge of −1, it has 3 O at 1.57 to 1.67 Å, where Si had 4 O at 1.60 to 1.66 Å (of which 1 O is now 3.47 Å away), and lies 0.5 Å off the site, and 2 O atoms have moved 1.9 to 2.0 Å away from the defect's site.", "The defect's own relaxation in HSE06 gained 0.02 eV at +1 and 0.04 eV at −1. With self-interaction taken out, the study in r²SCAN traps an electron 1.38 eV from the conduction-band bottom, at a charge of 0. Methods can differ by half an eV or more on such a carrier, even on one structure.", "The levels on the other sites are only for information, and are from r²SCAN's energies in the first supercell, counted from HSE06's valence-band top. On Si3 it costs 0.66 eV more in mid-gap, and has (+1/−1) at 4.56 eV. On Si5 it costs 0.84 eV more in mid-gap, and has (+1/−1) at 4.81 eV.", "These further numbers aren't settled. A state at a charge of 0 isn't counted, since a carrier is bound less than in r²SCAN with its self-interaction taken out. If it is counted, then by HSE06's own states, at +1, 0 and −1, the metastable (+1/0) lies 0.25 eV below the conduction-band bottom.", "HSE06 often makes so wide a gap too narrow, by a few tenths of an eV or, in the widest, by over 2 eV, so levels may lie further from one edge or both than is given, and one just inside the true gap may be missed."]}, "run_times": {"this_property": ["Our DFT code, r²SCAN single point (52 atoms, 12 k-points): 16 s on 16 vCPUs (AMD EPYC).", "Our DFT code, HSE06 single point with band energies (52 atoms, 6 k-points, bands at 6 k-points): 6.8 min on 32 vCPUs (AMD EPYC).", "Our DFT code, r²SCAN single point with band energies (52 atoms, 30 k-points, bands at 4 k-points): 24 s on 16 vCPUs (AMD EPYC).", "Our DFT code, r²SCAN DFPT Γ-point phonons, permittivity and Born charges with their ground state (52 atoms, 12 k-points, further k-points of its own for the field's response): 7.2 min on 16 vCPUs (AMD EPYC).", "pydefect, finite-size charge corrections, 58 runs: 2 to 8 s each on 4 vCPUs, summing to 3.2 min.", "Its runs, timed or not, include those on the perfect crystal, and the semilocal search for the defect's structures."]}}